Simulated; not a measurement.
{"material": "amorphous SiO₂/largely crystalline HfO₂ with an oxide layer of 75% La and 25% B", "family": "dipole layers between amorphous silica and largely crystalline hafnia", "design": {"dopant": "B", "codopant": "La", "share": 75}, "added_cations_1e14_per_cm2": {"B": 1.81, "La": 5.44}, "method": "Learned potentials made this structure. NEP89 quenched the two films, and PET-MAD relaxed them, and then, with every mass set to 25 u, melted the middle of the stack at 5000 K, held it at 3200 K for 4.5 ps, cooled it to 1400 K in 9 ps and then to 100 K, and relaxed it. r²SCAN at 500 eV (PAW, Γ point, dipole correction) then relaxed it for up to 12 steps, towards 0.12 eV/Å. Atoms tagged 0 stayed where the potentials put them, and those tagged 2 moved as one body. The undoped stacks' and crystalline oxides' values were calculated beforehand in the DFT code, with the same PAW files. A threshold shift is the vacuum step of a blank, which is the same stack with a layer of HfO₂, less this stack's.", "check_against_measurements": "This method missed its check: for six elements, differences between mean shifts were 0.32 V off, where 0.25 was allowed and predicting no change gives 0.44. That supports a large change's direction, and not its size. The other quantities are unchecked.", "limits": "There is no silicon channel, gate metal or fixed charge, and the layer was put at the interface by hand. The potentials have no explicit long-range electrostatics. PET-MAD's energies favour large dipoles more than r²SCAN's do, so it probably exaggerates differences between layers. The slab's free faces can set its gap. The melt's height is fixed by an assumed volume for each oxide, which the added thickness mostly repeats.", "note": "This is one small glass. Its step scatters from glass to glass by 0.6 to 1.2 V, depending on the layer, so only the mean of many is a prediction. A state's shares are as the DFT code divides it among the atoms, and another division would give other shares.", "zero_of_the_shifts": "The blank only adds HfO₂ to HfO₂, which should shift nothing, yet its vacuum step lies 0.26 ± 0.05 V from that of the stack with no layer, for an unknown cause. So the zero of these shifts is unsure by about that much, and those from the blank were mostly more negative than the measured ones.", "threshold_shift_of_all_cells_V": {"mean": -0.609, "standard_error": 0.068, "cells": 127, "mean_from_the_stack_with_no_layer": -0.345}, "r2SCAN": {"vacuum_step_hafnia_less_silica_eV": -0.241, "slab_gap_eV": 3.246, "highest_filled_state_shares": {"O": 0.96, "Si": 0.0, "Hf": 0.04, "La": 0.0, "B": 0.0}, "lowest_empty_state_shares": {"O": 0.43, "Si": 0.0, "Hf": 0.52, "La": 0.04, "B": 0.0}, "threshold_shift_V": -1.439, "largest_force_left_eV_per_angstrom": 0.101, "dopants": {"B": {"effective_coordination_number": 2.99, "oxygen_bond_angstrom": 1.369, "share_of_its_oxygens_on_Si": 0.0, "share_of_its_oxygens_on_Hf": 0.83}, "La": {"effective_coordination_number": 5.36, "oxygen_bond_angstrom": 2.438, "share_of_its_oxygens_on_Si": 0.43, "share_of_its_oxygens_on_Hf": 0.57}}, "Si_O_Si_bridges": 42, "oxygens_on_one_Si": 12, "O_O_bonds": 0}, "structure_from_the_learned_potentials": {"cell_angstrom": [10.5, 10.5, 30.0], "elements": "O O Si O O Si O Si Si O O O Si O O O O O O O O O O Si O O O O O Si Si O Si Si O O O O Si O O O O Si Si O Si Si Si O O Si Si O Si O O O Si O O O Si O Si O O Si O O O Si O O Hf O O O Hf O Hf O O O O O O Hf O O Hf O O O O O Hf O Hf O Hf O Hf O Hf Hf O Hf Hf Hf O Hf O O Hf O O Hf O Hf O Hf O O O O O O O O Hf Hf O Hf O O O O Hf O Hf O O O La B O O O O La O O O O O B O La O O La La La", "tags": "10111001000001111011110001100110010111100010001010000010110100100001101012122121121112211211112112221122221222212121212211221221111211122221121211111111111111111111", "positions_angstrom": [[8.909, 5.691, 13.617], [4.267, 9.809, 9.106], [3.11, 1.228, 12.382], [1.626, 4.452, 14.613], [1.898, 2.252, 12.856], [1.011, 0.326, 7.059], [6.202, 9.382, 7.186], [7.788, 0.116, 12.421], [4.406, 6.244, 7.528], [1.91, 1.123, 5.957], [3.037, 5.492, 7.918], [6.726, 3.792, 5.498], [10.164, 8.204, 6.946], [1.08, 6.448, 10.27], [6.342, 9.917, 12.836], [10.425, 8.854, 15.541], [8.625, 3.805, 11.659], [7.624, 4.59, 7.916], [2.394, 8.685, 10.497], [5.817, 7.712, 14.223], [3.05, 0.001, 13.433], [2.767, 0.748, 10.814], [8.337, 10.475, 8.176], [10.288, 6.881, 9.488], [7.386, 8.302, 9.225], [2.05, 4.042, 9.72], [8.49, 0.471, 13.815], [5.408, 3.419, 7.78], [9.9, 5.67, 8.482], [2.96, 7.688, 11.652], [5.883, 8.338, 12.744], [10.489, 1.35, 7.764], [3.357, 1.663, 6.484], [1.965, 5.228, 10.811], [8.288, 2.269, 6.844], [1.2, 4.688, 12.132], [3.277, 6.122, 11.209], [4.509, 1.998, 12.547], [7.982, 8.174, 10.72], [9.252, 4.658, 5.994], [2.946, 2.609, 7.765], [0.332, 9.541, 6.333], [4.378, 8.308, 12.169], [2.288, 4.052, 8.093], [7.985, 3.82, 6.526], [8.599, 2.178, 9.48], [7.783, 2.782, 10.737], [4.647, 9.438, 7.565], [2.77, 10.065, 9.698], [0.233, 6.815, 6.311], [1.908, 10.267, 8.283], [6.268, 4.406, 8.769], [8.918, 1.454, 8.083], [4.84, 5.424, 6.162], [6.76, 1.536, 18.011], [10.433, 8.205, 8.56], [8.489, 9.592, 11.37], [6.525, 3.67, 10.18], [7.622, 9.087, 7.84], [9.21, 7.144, 10.662], [4.16, 0.255, 6.712], [5.475, 5.844, 8.736], [1.16, 3.573, 13.321], [4.175, 7.852, 7.318], [10.364, 5.351, 6.949], [8.543, 8.26, 6.787], [1.026, 4.237, 7.092], [8.775, 4.102, 13.258], [1.376, 2.123, 16.502], [4.233, 2.712, 5.568], [7.35, 1.519, 11.684], [5.255, 3.833, 6.183], [4.893, 10.457, 16.022], [6.7, 0.718, 24.442], [5.663, 9.163, 17.284], [6.703, 4.218, 24.452], [1.449, 0.716, 24.442], [1.944, 7.086, 16.42], [2.744, 9.459, 24.073], [7.392, 1.539, 16.512], [1.253, 4.109, 16.62], [9.47, 2.466, 22.683], [6.936, 10.464, 18.496], [8.243, 8.647, 19.862], [4.455, 7.672, 16.808], [9.142, 7.718, 24.494], [6.748, 5.965, 22.49], [4.264, 2.032, 20.166], [5.092, 3.857, 20.645], [6.745, 9.468, 22.485], [3.489, 6.227, 17.858], [5.286, 5.427, 18.206], [0.27, 4.406, 20.766], [10.366, 7.228, 18.49], [6.749, 2.475, 22.488], [3.958, 2.501, 15.609], [3.226, 1.272, 17.033], [1.497, 5.962, 22.49], [2.747, 2.462, 24.076], [6.701, 7.719, 24.443], [6.463, 9.494, 20.386], [5.69, 0.762, 20.845], [7.996, 9.465, 24.068], [4.217, 9.461, 22.683], [0.083, 0.716, 22.968], [7.997, 2.464, 24.072], [9.899, 3.48, 17.643], [7.997, 5.965, 24.075], [2.746, 5.96, 24.078], [0.082, 7.715, 22.969], [3.89, 7.712, 24.5], [3.259, 9.152, 20.486], [3.895, 4.211, 24.502], [7.246, 7.86, 17.119], [5.331, 7.713, 22.972], [0.177, 7.709, 20.915], [4.219, 5.963, 22.689], [6.52, 4.474, 19.379], [1.449, 7.712, 24.445], [0.086, 4.216, 22.973], [3.322, 4.522, 16.624], [8.383, 7.052, 18.561], [9.142, 0.713, 24.493], [9.468, 9.466, 22.677], [5.179, 8.084, 20.875], [3.89, 0.707, 24.496], [1.499, 2.472, 22.489], [4.605, 9.485, 18.964], [2.33, 10.026, 16.632], [1.627, 9.285, 19.262], [0.957, 8.679, 17.255], [5.336, 4.215, 22.976], [2.89, 6.998, 19.682], [1.103, 6.112, 20.166], [2.729, 2.198, 18.796], [4.222, 2.465, 22.689], [1.495, 9.463, 22.486], [9.145, 4.213, 24.496], [5.331, 0.713, 22.97], [5.106, 1.808, 18.184], [10.188, 9.442, 19.941], [1.452, 4.215, 24.45], [10.1, 3.216, 13.695], [9.47, 5.965, 22.686], [0.547, 2.486, 19.688], [4.165, 3.862, 15.764], [2.036, 7.642, 12.996], [10.012, 10.092, 17.985], [10.042, 5.265, 16.191], [5.2, 4.409, 15.126], [6.918, 5.873, 15.287], [1.678, 5.043, 18.431], [7.522, 3.637, 14.146], [7.372, 2.69, 18.964], [10.297, 0.67, 20.804], [8.054, 5.126, 17.448], [9.274, 4.582, 17.123], [7.75, 5.859, 19.936], [0.356, 6.778, 14.35], [3.085, 0.579, 20.821], [6.875, 7.566, 11.731], [3.406, 8.794, 14.759], [9.6, 0.736, 15.863], [5.911, 1.9, 14.278]]}, "structure_after_r2SCAN": {"cell_angstrom": [10.5, 10.5, 30.0], "elements": "O O Si O O Si O Si Si O O O Si O O O O O O O O O O Si O O O O O Si Si O Si Si O O O O Si O O O O Si Si O Si Si Si O O Si Si O Si O O O Si O O O Si O Si O O Si O O O Si O O Hf O O O Hf O Hf O O O O O O Hf O O Hf O O O O O Hf O Hf O Hf O Hf O Hf Hf O Hf Hf Hf O Hf O O Hf O O Hf O Hf O Hf O O O O O O O O Hf Hf O Hf O O O O Hf O Hf O O O La B O O O O La O O O O O B O La O O La La La", "tags": "10111001000001111011110001100110010111100010001010000010110100100001101012122121121112211211112112221122221222212121212211221221111211122221121211111111111111111111", "positions_angstrom": [[8.756, 5.694, 13.562], [4.267, 9.809, 9.106], [2.996, 1.186, 12.316], [1.636, 4.346, 14.494], [1.742, 2.184, 12.72], [1.011, 0.326, 7.059], [6.202, 9.382, 7.186], [7.774, 0.116, 12.331], [4.406, 6.244, 7.528], [1.91, 1.123, 5.957], [3.037, 5.492, 7.918], [6.726, 3.792, 5.498], [10.164, 8.204, 6.946], [1.098, 6.432, 10.222], [6.311, 9.932, 12.71], [10.383, 8.692, 15.373], [8.608, 3.834, 11.598], [7.624, 4.59, 7.916], [2.399, 8.612, 10.407], [5.775, 7.775, 14.172], [2.934, -0.03, 13.368], [2.659, 0.698, 10.763], [8.337, 10.475, 8.176], [10.288, 6.881, 9.488], [7.386, 8.302, 9.225], [2.03, 4.003, 9.703], [8.501, 0.42, 13.708], [5.408, 3.419, 7.78], [9.9, 5.67, 8.482], [2.953, 7.62, 11.567], [5.853, 8.355, 12.682], [10.489, 1.35, 7.764], [3.357, 1.663, 6.484], [1.95, 5.197, 10.779], [8.288, 2.269, 6.844], [1.121, 4.674, 12.063], [3.291, 6.051, 11.148], [4.382, 1.973, 12.425], [7.987, 8.168, 10.71], [9.252, 4.658, 5.994], [2.946, 2.609, 7.765], [0.332, 9.541, 6.333], [4.36, 8.274, 12.08], [2.288, 4.052, 8.093], [7.985, 3.82, 6.526], [8.599, 2.178, 9.48], [7.764, 2.792, 10.713], [4.647, 9.438, 7.565], [2.756, 10.022, 9.674], [0.233, 6.815, 6.311], [1.908, 10.267, 8.283], [6.268, 4.406, 8.769], [8.918, 1.454, 8.083], [4.84, 5.424, 6.162], [6.672, 1.36, 17.801], [10.433, 8.205, 8.56], [8.494, 9.608, 11.285], [6.496, 3.665, 10.17], [7.622, 9.087, 7.84], [9.22, 7.141, 10.666], [4.16, 0.255, 6.712], [5.475, 5.844, 8.736], [1.073, 3.524, 13.219], [4.175, 7.852, 7.318], [10.364, 5.351, 6.949], [8.543, 8.26, 6.787], [1.026, 4.237, 7.092], [8.673, 4.107, 13.21], [1.293, 1.936, 16.285], [4.233, 2.712, 5.568], [7.317, 1.533, 11.644], [5.255, 3.833, 6.183], [4.798, 10.32, 15.843], [6.58, 0.506, 24.186], [5.598, 8.995, 17.051], [6.583, 4.006, 24.196], [1.329, 0.504, 24.186], [1.882, 6.929, 16.259], [2.624, 9.247, 23.817], [7.295, 1.401, 16.305], [1.17, 3.93, 16.459], [9.35, 2.254, 22.427], [6.849, 10.285, 18.26], [8.135, 8.451, 19.634], [4.408, 7.472, 16.599], [9.021, 7.506, 24.238], [6.628, 5.753, 22.234], [4.164, 1.856, 19.959], [4.992, 3.689, 20.407], [6.625, 9.256, 22.229], [3.421, 6.051, 17.66], [5.252, 5.253, 17.942], [0.153, 4.198, 20.526], [10.272, 7.026, 18.267], [6.629, 2.262, 22.232], [3.874, 2.359, 15.417], [3.158, 1.106, 16.834], [1.377, 5.75, 22.234], [2.627, 2.25, 23.82], [6.581, 7.507, 24.187], [6.349, 9.293, 20.139], [5.566, 0.552, 20.597], [7.876, 9.253, 23.812], [4.097, 9.249, 22.427], [-0.037, 0.504, 22.712], [7.877, 2.252, 23.816], [9.781, 3.25, 17.387], [7.877, 5.753, 23.819], [2.625, 5.748, 23.822], [-0.038, 7.503, 22.713], [3.77, 7.5, 24.244], [3.166, 8.968, 20.26], [3.775, 3.998, 24.246], [7.171, 7.663, 16.931], [5.211, 7.5, 22.716], [0.038, 7.476, 20.673], [4.099, 5.75, 22.433], [6.444, 4.279, 19.155], [1.328, 7.5, 24.189], [-0.034, 4.003, 22.717], [3.233, 4.334, 16.49], [8.302, 6.848, 18.372], [9.021, 0.5, 24.237], [9.348, 9.254, 22.421], [5.074, 7.875, 20.623], [3.769, 0.495, 24.24], [1.379, 2.26, 22.233], [4.525, 9.294, 18.721], [2.248, 9.854, 16.5], [1.51, 9.069, 19.086], [0.878, 8.494, 17.104], [5.216, 4.003, 22.72], [2.801, 6.811, 19.462], [1.019, 5.906, 19.959], [2.64, 2.031, 18.581], [4.102, 2.253, 22.433], [1.375, 9.251, 22.23], [9.025, 4.001, 24.24], [5.211, 0.5, 22.714], [5.026, 1.647, 17.98], [10.071, 9.237, 19.76], [1.332, 4.003, 24.194], [10.016, 3.247, 13.644], [9.349, 5.753, 22.43], [0.434, 2.277, 19.474], [4.034, 3.722, 15.558], [1.998, 7.558, 12.875], [9.926, 9.925, 17.817], [9.993, 5.108, 16.034], [4.999, 4.328, 14.865], [6.691, 5.792, 15.222], [1.588, 4.847, 18.251], [7.418, 3.59, 14.049], [7.298, 2.495, 18.766], [10.176, 0.476, 20.58], [7.969, 4.929, 17.232], [9.185, 4.388, 16.899], [7.676, 5.643, 19.732], [0.278, 6.659, 14.229], [2.975, 0.386, 20.572], [6.883, 7.565, 11.719], [3.3, 8.687, 14.631], [9.577, 0.627, 15.763], [5.836, 1.832, 14.125]]}, "run_times": ["melt and quench of 2 cells with the learned potential PET-MAD, 64 runs (164 atoms): 2,073 to 5,187 s each on 4 vCPUs (AMD EPYC, Intel Xeon).", "r²SCAN relaxation, 127 runs (164 atoms): 141 to 1,256 s each on 16 vCPUs (AMD EPYC, Intel Xeon).", "HSE06 single point, 4 runs (164 atoms): 614 to 1,033 s each on 16 vCPUs (Intel Xeon)."]}